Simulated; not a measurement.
{"series": "on hydroxylated α-Al₂O₃(0001), with 15.3 bridging OH per nm²: a precursor of Mo binds at O–H and loses Cl as HCl", "what_changes": "the rest of the precursor", "about": "These values are gathered from the members' own records, and the series may have further members that aren't given here. A pair of members is compared in the methods that have both. The methods disagree on it if two put it in opposite orders, each by more than any stated margin, and it's otherwise too close to tell if one is within that margin. Signs are counted likewise. A percentage is null where the mean size is within the margin. Agreement between methods doesn't show that they're right.", "quantities": [{"quantity": "the barrier from the lowest earlier minimum on the surface to the saddle, in eV"}, {"quantity": "the largest rise on the whole way from the reactants to the products, any desorption included, in eV", "methods_and_checks": ["Plane-wave PAW DFT on slabs in the DFT code, with no zero-point terms. A learned potential proposed the structures, r²SCAN+rVV10 converged them, and any other method is a single point on those. This sort of step missed our check against measurements. Against 4 measured apparent activation energies, of silanes with silica's OH and of water with Al–CH₃, with zero-point terms added, r²SCAN+rVV10 was off by 0.27 eV on average (31% of their mean size), and too low in 2. On the same structures the error was 0.26 eV (30%) in HSE06-D3(BJ), 0.28 eV (33%) in rev-vdW-DF2, 0.48 eV (56%) in RPBE. Of 5 differences over 0.3 eV between those cases, r²SCAN+rVV10 had the right sign in 3, and was off by 0.45 eV (55%) on average. One reference was measured in supercritical CO₂, and one is our slope through two measured rates. No barrier of a metal precursor, or on a nitride, was checked. As a rough test of energies, one molecule's ligand exchanges in r²SCAN+rVV10 released this share of a whole cycle's measured heat, which includes the film's condensation: 72% for Al₂O₃. RPBE has no dispersion term, so can put a state that dispersion binds, as it does a large adsorbed molecule, far too high. The methods' agreement is therefore also counted without it."], "members": [{"member": "MoCl₅", "note": "Its own record lists a doubt. Its barrier is out of a deeper well, in which a bond has already changed.", "r²SCAN+rVV10": 0.77, "HSE06-D3(BJ)": 0.67, "rev-vdW-DF2": 0.75, "RPBE": 0.17}, {"member": "MoOCl₄", "note": "Its own record lists a doubt. Its largest rise ends at a product far above its lowest. Its barrier is out of a deeper well, in which a bond has already changed.", "r²SCAN+rVV10": 0.92, "HSE06-D3(BJ)": 0.85, "rev-vdW-DF2": 0.85, "RPBE": 1.02}], "agreement": {"margin": 0.03, "all methods but RPBE": {"on_each_member's_sign": {"agree": 2, "disagree": 0}, "on_each_pair's_order": {"agree": 1, "disagree": 0}}, "all methods": {"on_each_member's_sign": {"agree": 2, "disagree": 0}, "on_each_pair's_order": {"agree": 1, "disagree": 0}}, "HSE06-D3(BJ) against r²SCAN+rVV10": {"on_each_member's_sign": {"agree": 2, "disagree": 0}, "on_each_pair's_order": {"agree": 1, "disagree": 0}, "mean_difference": -0.085, "mean_absolute_difference_as_percent_of_the_mean_size": 10.1, "mean_absolute_difference_in_changes_between_members_as_percent_of_their_mean_size": 20.0}, "rev-vdW-DF2 against r²SCAN+rVV10": {"on_each_member's_sign": {"agree": 2, "disagree": 0}, "on_each_pair's_order": {"agree": 1, "disagree": 0}, "mean_difference": -0.045, "mean_absolute_difference_as_percent_of_the_mean_size": 5.3, "mean_absolute_difference_in_changes_between_members_as_percent_of_their_mean_size": 33.3}, "RPBE against r²SCAN+rVV10": {"on_each_member's_sign": {"agree": 2, "disagree": 0}, "on_each_pair's_order": {"agree": 1, "disagree": 0}, "mean_difference": -0.25, "mean_absolute_difference_as_percent_of_the_mean_size": 41.4, "mean_absolute_difference_in_changes_between_members_as_percent_of_their_mean_size": 466.7}}}, {"quantity": "the saddle's energy from the gas, in eV"}, {"quantity": "the adsorption energy, in eV", "methods_and_checks": ["Plane-wave PAW DFT on slabs in the DFT code, with no zero-point terms. A learned potential proposed the structures, r²SCAN+rVV10 converged them, and any other method is a single point on those. This sort of step missed our check against measurements. Against 4 measured apparent activation energies, of silanes with silica's OH and of water with Al–CH₃, with zero-point terms added, r²SCAN+rVV10 was off by 0.27 eV on average (31% of their mean size), and too low in 2. On the same structures the error was 0.26 eV (30%) in HSE06-D3(BJ), 0.28 eV (33%) in rev-vdW-DF2, 0.48 eV (56%) in RPBE. Of 5 differences over 0.3 eV between those cases, r²SCAN+rVV10 had the right sign in 3, and was off by 0.45 eV (55%) on average. One reference was measured in supercritical CO₂, and one is our slope through two measured rates. No barrier of a metal precursor, or on a nitride, was checked. As a rough test of energies, one molecule's ligand exchanges in r²SCAN+rVV10 released this share of a whole cycle's measured heat, which includes the film's condensation: 72% for Al₂O₃. RPBE has no dispersion term, so can put a state that dispersion binds, as it does a large adsorbed molecule, far too high. The methods' agreement is therefore also counted without it."], "members": [{"member": "MoCl₅", "note": "Its own record lists a doubt. In its adsorbed state a bond of the surface's own has already changed. Its barrier is out of a deeper well, in which a bond has already changed.", "r²SCAN+rVV10": -1.27, "HSE06-D3(BJ)": -1.51, "rev-vdW-DF2": -1.18, "RPBE": 0.06}, {"member": "MoOCl₄", "note": "Its own record lists a doubt. In its adsorbed state a bond of the surface's own has already changed. Its largest rise ends at a product far above its lowest. Its barrier is out of a deeper well, in which a bond has already changed.", "r²SCAN+rVV10": -0.87, "HSE06-D3(BJ)": -1.01, "rev-vdW-DF2": -0.77, "RPBE": 0.53}], "agreement": {"margin": 0.03, "all methods but RPBE": {"on_each_member's_sign": {"agree": 2, "disagree": 0}, "on_each_pair's_order": {"agree": 1, "disagree": 0}}, "all methods": {"on_each_member's_sign": {"agree": 0, "disagree": 2}, "on_each_pair's_order": {"agree": 1, "disagree": 0}}, "HSE06-D3(BJ) against r²SCAN+rVV10": {"on_each_member's_sign": {"agree": 2, "disagree": 0}, "on_each_pair's_order": {"agree": 1, "disagree": 0}, "mean_difference": -0.19, "mean_absolute_difference_as_percent_of_the_mean_size": 17.8, "mean_absolute_difference_in_changes_between_members_as_percent_of_their_mean_size": 25.0}, "rev-vdW-DF2 against r²SCAN+rVV10": {"on_each_member's_sign": {"agree": 2, "disagree": 0}, "on_each_pair's_order": {"agree": 1, "disagree": 0}, "mean_difference": 0.095, "mean_absolute_difference_as_percent_of_the_mean_size": 8.9, "mean_absolute_difference_in_changes_between_members_as_percent_of_their_mean_size": 2.5}, "RPBE against r²SCAN+rVV10": {"on_each_member's_sign": {"agree": 0, "disagree": 2}, "on_each_pair's_order": {"agree": 1, "disagree": 0}, "mean_difference": 1.36, "mean_absolute_difference_as_percent_of_the_mean_size": 127.6, "mean_absolute_difference_in_changes_between_members_as_percent_of_their_mean_size": 17.5}}}, {"quantity": "the reaction energy, in eV", "methods_and_checks": ["Plane-wave PAW DFT on slabs in the DFT code, with no zero-point terms. A learned potential proposed the structures, r²SCAN+rVV10 converged them, and any other method is a single point on those. This sort of step missed our check against measurements. Against 4 measured apparent activation energies, of silanes with silica's OH and of water with Al–CH₃, with zero-point terms added, r²SCAN+rVV10 was off by 0.27 eV on average (31% of their mean size), and too low in 2. On the same structures the error was 0.26 eV (30%) in HSE06-D3(BJ), 0.28 eV (33%) in rev-vdW-DF2, 0.48 eV (56%) in RPBE. Of 5 differences over 0.3 eV between those cases, r²SCAN+rVV10 had the right sign in 3, and was off by 0.45 eV (55%) on average. One reference was measured in supercritical CO₂, and one is our slope through two measured rates. No barrier of a metal precursor, or on a nitride, was checked. As a rough test of energies, one molecule's ligand exchanges in r²SCAN+rVV10 released this share of a whole cycle's measured heat, which includes the film's condensation: 72% for Al₂O₃. RPBE has no dispersion term, so can put a state that dispersion binds, as it does a large adsorbed molecule, far too high. The methods' agreement is therefore also counted without it."], "members": [{"member": "MoCl₅", "note": "Its own record lists a doubt. Its barrier is out of a deeper well, in which a bond has already changed.", "r²SCAN+rVV10": -1.25, "HSE06-D3(BJ)": -1.66, "rev-vdW-DF2": -1.14, "RPBE": -0.39}, {"member": "MoOCl₄", "note": "Its own record lists a doubt. In RPBE another of its products lies lower. Its largest rise ends at a product far above its lowest. Its barrier is out of a deeper well, in which a bond has already changed.", "r²SCAN+rVV10": -0.87, "HSE06-D3(BJ)": -1.05, "rev-vdW-DF2": -0.74, "RPBE": 0.53}], "agreement": {"margin": 0.03, "all methods but RPBE": {"on_each_member's_sign": {"agree": 2, "disagree": 0}, "on_each_pair's_order": {"agree": 1, "disagree": 0}}, "all methods": {"on_each_member's_sign": {"agree": 1, "disagree": 1}, "on_each_pair's_order": {"agree": 1, "disagree": 0}}, "HSE06-D3(BJ) against r²SCAN+rVV10": {"on_each_member's_sign": {"agree": 2, "disagree": 0}, "on_each_pair's_order": {"agree": 1, "disagree": 0}, "mean_difference": -0.295, "mean_absolute_difference_as_percent_of_the_mean_size": 27.8, "mean_absolute_difference_in_changes_between_members_as_percent_of_their_mean_size": 60.5}, "rev-vdW-DF2 against r²SCAN+rVV10": {"on_each_member's_sign": {"agree": 2, "disagree": 0}, "on_each_pair's_order": {"agree": 1, "disagree": 0}, "mean_difference": 0.12, "mean_absolute_difference_as_percent_of_the_mean_size": 11.3, "mean_absolute_difference_in_changes_between_members_as_percent_of_their_mean_size": 5.3}, "RPBE against r²SCAN+rVV10": {"on_each_member's_sign": {"agree": 1, "disagree": 1}, "on_each_pair's_order": {"agree": 1, "disagree": 0}, "mean_difference": 1.13, "mean_absolute_difference_as_percent_of_the_mean_size": 106.6, "mean_absolute_difference_in_changes_between_members_as_percent_of_their_mean_size": 142.1}}}]}